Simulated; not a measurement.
{"formula": "C12H8CuN2O4", "space_group": "C2/c", "property": "effective masses", "method": {"name": "r²SCAN+rVV10 without spin–orbit coupling or phonons, as the bare bands' conductivity masses, averaged over each edge's carriers at 300 K", "program": "The DFT code and BoltzTraP2 26.3.1"}, "notes": ["A carrier's mass is the harmonic mean over directions.", "The distance to the next band is the least at one k-point, among the states within 0.1 eV of the edge.", "The moments are held in their order, which a real crystal may have lost at 300 K. Another order, even of nearly the same energy, can halve or double a heavy mass.", "Values are capped at 50 mₑ. A heavier mass is only rough, and the interpolation's noise can make it far too light.", "Coordinates of k are in the reciprocal axes of the conventional cell.", "The remaining notes are on the crystal's structure and ground state.", "r²SCAN binds monovalent Cu in oxides too weakly against divalent Cu and the metal, by about 0.1 eV for each Cu atom in our test against measurement. So it makes Cu₂O unstable against CuO and Cu, though the real one is stable.", "Without a U, the gap in r²SCAN+rVV10 of a compound with moments on an open d shell can be several times too narrow.", "r²SCAN+rVV10 can choose the wrong magnetic order, or give one to a crystal that really has none."], "caution": "Some of these results are doubtful; see the notes after them.", "values": {"electron_mass_mₑ": "over 50", "electron_masses_by_direction_mₑ": {"at 2° from the normal to the ab plane": "over 50", "along b": "over 50", "at 2° from a": "over 50"}, "electron_density_of_states_mass_mₑ": 25, "effective_density_of_conduction_states_at_300_K_per_cm3": 3.2e+21, "conduction_bottom_at": "zone-boundary point k = (0, 1, 0.5)", "distance_to_the_next_conduction_band_of_its_spin_eV": 0.67, "hole_mass_mₑ": "over 50", "hole_masses_by_direction_mₑ": {"along b": "over 50", "at 4° from [101]": "over 50", "at 21° from [10−1]": "over 50"}, "hole_density_of_states_mass_mₑ": 25, "effective_density_of_valence_states_at_300_K_per_cm3": 3.2e+21, "valence_top_at": "zone-boundary point k = (0.5, 0.5, 0)", "distance_to_the_next_valence_band_of_its_spin_eV": 0.73}, "structure": {"cell": {"a": 7.452, "b": 13.598, "c": 10.144, "beta": 91.86}, "sites": [["N", "4e", 0, 0.0745, 0.25], ["N", "4e", 0, 0.7943, 0.25], ["H", "4e", 0, 0.3529, 0.25], ["H", "4e", 0, 0.5113, 0.25], ["H", "8f", 0.1279, 0.211, 0.9323], ["H", "8f", 0.1318, 0.3956, 0.9419], ["H", "8f", 0.156, 0.2631, 0.4307], ["Cu", "4e", 0, 0.936, 0.25], ["C", "4e", 0, 0.2732, 0.25], ["C", "4e", 0, 0.5909, 0.25], ["C", "8f", 0.0712, 0.2557, 0.853], ["C", "8f", 0.0727, 0.3575, 0.8573], ["C", "8f", 0.0846, 0.1206, 0.3494], ["C", "8f", 0.087, 0.2225, 0.3527], ["C", "8f", 0.1701, 0.0495, 0.4474], ["O", "8f", 0.1586, 0.0413, 0.9114], ["O", "8f", 0.2412, 0.0793, 0.5513]], "relaxed_in": "r²SCAN+rVV10", "starting_structure": "a measured one from the Crystallography Open Database"}, "ground_state": {"method": "r²SCAN+rVV10", "program": "dft", "energy_above_hull_meV_per_atom": 231, "magnetic_order": "antiferromagnetic"}, "notes_on_the_results": {"notes": ["The conduction band comes within 0.02 eV of its bottom at the zone-boundary point k = (0.5, 0.5, −0.5) too.", "Electrons, whose edge lies at the zone-boundary point k = (0, 1, 0.5): 820 mₑ at 2° from the normal to the ab plane, 2200 along b and 4300 at 2° from a, with a harmonic mean of 1600. Their band comes within 0.02 eV of that edge at the zone-boundary point k = (0.5, 0.5, −0.5), where the gap counts as direct. Their density-of-states mass, with all bands and valleys, is 25.5 mₑ. At the edge's own wavevector, the next band of its spin lies 0.81 eV higher. Among the states within 0.1 eV of the edge, that vertical distance falls to about 0.67 eV.", "The valence band comes within 0.02 eV of its top at the zone-boundary point k = (0.5, 0.5, −0.5) too.", "Holes, whose edge lies at the zone-boundary point k = (0.5, 0.5, 0): 200 mₑ along b, 520 at 4° from [101] and 7000 at 21° from [10−1], with a harmonic mean of 430. Their band comes within 0.02 eV of that edge at the zone-boundary point k = (0.5, 0.5, −0.5), where the gap counts as direct. Their density-of-states mass, with all bands and valleys, is 25.4 mₑ. At the edge's own wavevector, the next band of its spin lies 0.75 eV lower. Among the states within 0.1 eV of the edge, that vertical distance falls to about 0.73 eV.", "The gap of these bands, 1.79 eV, is well under HSE06's, 4.03, but HSE06 can overstate the gaps of such compounds, so either may be the nearer."], "on_the_method": {"known_error": "We have no test on magnets or on crystals of molecules or on bands as narrow as its electrons' and holes', whose masses depend strongly on the functional, and whose real carriers often hop as small polarons."}}, "run_times": {"this_property": ["r²SCAN+rVV10 single point with band energies, 5 runs (54 atoms, 81 k-points, spin-polarised): from 35 s (bands at 1 k-point) to 7.8 min (bands at 320 k-points) on 16 vCPUs, summing to 15 min.", "BoltzTraP2, band interpolation and Boltzmann transport (54 atoms, 4 bands, 33 irreducible k-points): 2 s on 4 vCPUs (AMD EPYC).", "Together these used 4.0 vCPU-hours."]}}